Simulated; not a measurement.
{"formula": "Fe2Pd6Au", "space_group": "C2/m", "property": "magnetic ground state among collinear orders", "method": {"name": "r²SCAN", "program": "dft", "known_error": "On metals of V to Ni other than oxides and halides in our tests, it told rightly whether a magnet has a net moment or is an antiferromagnet in 82 of 96, made strong magnets' net moments 14% too large on average, and gave moments to 13 of 22 that have no magnetic order. Its competing phases and elements may have used any of our builds. Put on one zero, their energies agreed within 0.13 meV per atom in nine of ten, but about one magnetic run in fifty ended in another state."}, "notes": ["The moments are spins alone, and a site's is that within a sphere whose radius is about 0.4 of its atom's shortest bond.", "A label such as Pd1 counts that element's sites, in the structure's order.", "The values with spin–orbit coupling rest on a further run, with no atom moved and the spins started along c. All the others leave it out.", "Moments that are too large can reverse the polarisation's sign, as they do in iron.", "r²SCAN puts the magnetic metals Cr, Fe and Co too low in energy beside many of their compounds, so one that has been made can seem unstable, most of all where that element is among its competing phases.", "In our tests r²SCAN made most magnetic metals' net moments too large, a few by over half. A weak moment can be several times too large, and even a large one may not be real."], "caution": "Some of these results are doubtful; see the notes after them.", "structure": {"cell": {"a": 8.658, "b": 3.9, "c": 8.232, "beta": 107.27}, "sites": [["Fe", "4i", 0.3246, 0, 0.7681], ["Pd", "4i", 0.0023, 0, 0.3318], ["Pd", "4i", 0.3325, 0, 0.445], ["Pd", "4i", 0.3331, 0, 0.1127], ["Au", "2a", 0, 0, 0]], "relaxed_in": "r²SCAN", "starting_structure": "a calculated one from the Alexandria database"}, "values": {"magnetic_order": "ferromagnetic", "kind_of_order_is_decided_in_this_method": true, "net_moment_μB_per_formula_unit": 8.47, "magnetisation_T": 0.74, "site_moments_μB": {"Fe": 3.53, "Pd1": 0.28, "Pd2": 0.28, "Pd3": 0.24, "Au": 0.06}, "spin_polarisation_at_fermi_level_percent": -60, "with_spin_orbit": {"sizes_of_spin_moments_μB": {"Fe": 3.53, "Pd": 0.26}, "net_spin_moment_μB_per_formula_unit": 8.41}, "without_it_on_the_same_k_points": {"sizes_of_spin_moments_μB": {"Fe": 3.53, "Pd": 0.27}, "net_spin_moment_μB_per_formula_unit": 8.46}, "list_of_orders": [{"order": "parallel spins", "energy_meV_per_magnetic_atom": 0}, {"order": "spins opposed in none of the Fe–Fe pairs at 3.90 Å, none at 4.11 Å, all at 4.64 Å and none at 4.75 Å", "energy_meV_per_magnetic_atom": 38}, {"order": "spins opposed in none of the Fe–Fe pairs at 3.90 Å, all at 4.11 Å, none at 4.64 Å and none at 4.75 Å", "energy_meV_per_magnetic_atom": 44}, {"order": "spins opposed in half of the Fe–Fe pairs at 3.90 Å, none at 4.11 Å, 1/4 at 4.64 Å and 1/4 at 4.75 Å", "energy_meV_per_magnetic_atom": 55}, {"order": "spins opposed in all of the Fe–Fe pairs at 3.90 Å, none at 4.11 Å, half at 4.64 Å and half at 4.75 Å", "energy_meV_per_magnetic_atom": 118}]}, "ground_state": {"method": "r²SCAN", "program": "dft", "energy_above_hull_meV_per_atom": 22}, "notes_on_the_results": {"notes": ["By their coarse meshes of k-points, the list's energies can be several meV off.", "The polarisation is averaged over about 0.1 eV, and is negative since it favours the minority spin.", "This is the lowest state found from 14 collinear starts. The list's distances and energies, per Fe, are from rougher runs with fewer k-points, on the structure relaxed from parallel spins. With the two compared states relaxed and with the full k-points, the best other state lies 38 meV per Fe higher. The list leaves out further states, from +65 up."]}}